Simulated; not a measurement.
{"formula": "BaCuZnGa2", "space_group": "I-4m2", "property": "electric field gradients and quadrupole couplings", "method": {"name": "r²SCAN", "program": "dft", "known_error": "In our tests on 74 crystals, 83 quadrupole couplings of various elements lay typically 10% from the measured ones, and within 25% four times in five, though small ones can be far off."}, "notes": ["The gradients are for atoms at rest. Vzz is the tensor's principal value of largest size. A coupling is the size of eQVzz/h, for the isotope's tabulated quadrupole moment Q (Stone, IAEA, INDC(NDS)-0833, 2021)."], "caution": "Some of these results are doubtful; see the notes after them.", "values": {"sites": {"Ba": {"Vzz_1e21_V_per_m2": 0.66, "asymmetry": 0.0, "isotope": "137Ba", "quadrupole_coupling_size_MHz": 3.76, "highest_NQR_line_MHz": 1.88}, "Cu": {"Vzz_1e21_V_per_m2": 1.54, "asymmetry": 0.0, "Vzz_axis": "along c", "isotope": "63Cu", "quadrupole_coupling_size_MHz": 8.2, "highest_NQR_line_MHz": 4.1}, "Zn": {"Vzz_1e21_V_per_m2": null}, "Ga": {"Vzz_1e21_V_per_m2": 3.51, "asymmetry": 0.71, "isotope": "69Ga", "quadrupole_coupling_size_MHz": 14.5, "highest_NQR_line_MHz": 7.83}}}, "structure": {"cell": {"a": 4.5, "c": 10.504}, "sites": [["Ba", "2a", 0, 0, 0], ["Cu", "2c", 0, 0.5, 0.25], ["Zn", "2d", 0, 0.5, 0.75], ["Ga", "4e", 0, 0, 0.3668]], "relaxed_in": "r²SCAN", "starting_structure": "a calculated one from the Alexandria database"}, "ground_state": {"method": "r²SCAN", "program": "dft", "energy_above_hull_meV_per_atom": 84, "magnetic_order": "none"}, "notes_on_the_results": {"notes": ["In 10²¹ V/m², Vzz comes out as +0.13 (asymmetry 0.00) at Zn. That isn't given as a value, since it changes much with the k-points.", "By Löwdin's projections, Cu's d orbitals hold 9.73 electrons, and dxy + dx²−y² − (dxz + dyz)/2 − dz² is 0.00, with z along the axis of Vzz. These counts move charge from anions to cations, so they compare only between sites with like neighbours, and to about 0.03 electron. A positive imbalance makes Vzz more positive, but uneven p orbitals, which aren't counted, often outweigh it.", "At Ba and Ga, a coarser mesh of k-points may change the gradient by up to a quarter, or by 0.04 × 10²¹ V/m² where it is small."]}, "run_times": {"this_property": ["r²SCAN single point with electric field gradients, 2 runs (5 atoms): 33 s (1,728 k-points) and 55 s (3,888 k-points) on 4 vCPUs (AMD EPYC).", "r²SCAN single point (5 atoms, 864 k-points): 25 s on 4 vCPUs (AMD EPYC).", "Together these used 7.5 vCPU-minutes."]}}